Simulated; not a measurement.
{"formula": "Sc3IrZn3Ge2", "space_group": "P-62m", "property": "electron–phonon coupling and superconductivity", "method": {"name": "Harmonic phonons and their coupling to the electrons by linear response in PBEsol, with spin–orbit coupling, and then the isotropic Eliashberg equations, with an assumed μ* of 0.13, the conventional value (arXiv:cond-mat/9604124), which we take at the phonons' root mean square energy", "program": "dft", "known_error": "In our tests on 11 heavy superconductors it gave 0.4 to 3.4 times the measured transition temperatures, and typically 0.8 times."}, "notes": ["The mesh of phonons stands for a supercell 12 Å wide. The electrons' smearing of 0.4 eV, with which the phonons were calculated, can hide a weak charge-density wave. For the sums over the Fermi surface, the phonons and their coupling were interpolated onto a much denser mesh.", "Spin fluctuations are left out, and if they are strong here they would lower the transition, or remove it.", "A transition temperature of zero means that none was found down to 0.1 K.", "Our own script gets the gap at 0 K, which is Δ and not 2Δ, from the isotropic transition by Mitrović's fit, the coherence length from that gap, and the penetration depth from λ and the plasma energy, as means over directions for a crystal without defects.", "It's in PBEsol since we don't run r²SCAN's linear response with spin–orbit coupling."], "caution": "Some of these results are doubtful; see the notes after them.", "values": {"electron_phonon_coupling_lambda": 0.4, "lambda_by_the_element_that_moves": {"Sc": 0.1, "Ir": 0.09, "Zn": 0.13, "Ge": 0.07}, "three_lowest_branches_share_of_lambda_percent": 35, "most_strongly_coupled_share_of_the_zone_that_gives_half_of_lambda_percent": 44, "superconducting_temperature_K": 0.24, "superconducting_temperature_at_other_mu_star_K": {"0.10": 0.58, "0.16": 0}, "superconducting_temperature_anisotropic_K": 0.32, "superconducting_temperature_by_mcmillans_formula_K": 0.29, "superconducting_temperature_by_allen_and_dynes_formula_K": 0.29, "superconducting_gap_meV": 0.036, "london_penetration_depth_nm": 77, "coherence_length_nm": 1400, "sommerfeld_coefficient_with_phonon_enhancement_mJ_per_K2_per_mol_of_formula_units": 15, "states_of_both_spins_at_fermi_level_per_eV_per_atom": 0.52, "plasma_energy_eV": 3.0, "root_mean_square_fermi_speed_1e6_m_per_s": 0.34, "coupling_weighted_logarithmic_mean_phonon_energy_meV": 14, "coupling_weighted_root_mean_square_phonon_energy_meV": 18, "lambda_times_mean_square_phonon_energy_meV2": 130, "phonon_energy_below_which_half_of_lambda_lies_meV": 17, "highest_phonon_energy_meV": 32}, "structure": {"cell": {"a": 6.646, "c": 4.047}, "sites": [["Sc", "3f", 0.4088, 0, 0], ["Ir", "1a", 0, 0, 0], ["Zn", "3g", 0.7581, 0, 0.5], ["Ge", "2d", "1/3", "2/3", 0.5]], "relaxed_in": "r²SCAN", "starting_structure": "a guess, made by putting other elements into another crystal's structure, and relaxing or resizing it with learned potentials"}, "ground_state": {"method": "r²SCAN", "program": "dft", "energy_above_hull_meV_per_atom": 0, "magnetic_order": "none"}, "notes_on_the_results": {"notes": ["The values aren't for the structure given, but for the one to which it relaxes again in PBEsol without spin–orbit coupling, where its volume is 2.4% smaller.", "The density of states is averaged over much less than 0.1 eV, and a mean over that range differs from it.", "The anisotropic transition temperature is from equations that let the gap vary over the Fermi surface, and follow the density of states away from the Fermi level. At a quarter of that temperature, the middle 90% of the states at the Fermi level have gaps of 0.026 to 0.061 meV, a spread of 81% of their mean. With a transition under 1 K, that spread is unsure, and isn't among the values.", "With an eighth of the points on the mesh for the Fermi surface, λ comes out 1% higher, and the transition within 0.1 K. The full mesh's density of states is within 3% of the converged one. The phonons' own mesh wasn't refined. At q = (0, 0, 0.5) and q = (0.5, 0, 0.5) in the reciprocal axes of the cell that is given, where a distortion would double the primitive cell, the phonons are merely interpolated, so an instability there could be missed."]}, "run_times": {"this_property": ["PBEsol single point, 2 runs (9 atoms): 11 s (96 k-points) and 33 s (768 k-points) on 4 vCPUs (Intel Xeon).", "PBEsol relaxation (9 atoms, 324 k-points, 6 steps): 23 s on 4 vCPUs (Intel Xeon).", "PBEsol+SOC DFPT electron–phonon coupling with its ground state, Boltzmann resistivity and Eliashberg equations (9 atoms, 324 k-points, 12-point q-mesh, 6,144-point fine k- and q-mesh): 44 min on 60 vCPUs (Intel Xeon).", "Together these used 44 vCPU-hours."]}}